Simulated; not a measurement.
{"formula": "La2Ir3AgGa4", "space_group": "P-4m2", "property": "electric field gradients and quadrupole couplings", "method": {"name": "r²SCAN", "program": "dft", "known_error": "These runs use's own PAW data, which differ from the ground state's."}, "notes": ["The gradients are for atoms at rest. Vzz is the tensor's principal value of largest size. A coupling is the size of eQVzz/h, for the isotope's tabulated quadrupole moment Q (Stone, IAEA, INDC(NDS)-0833, 2021). A site's number counts its element's sites in the structure's order.", "Spin–orbit coupling is left out, which can move the gradients at and beside Ir. In our tests it moved some heavy elements' by next to nothing, and Bi's in Bi₂Se₃ by over half."], "caution": "Some of these results are doubtful; see the notes after them.", "structure": {"cell": {"a": 4.322, "c": 10.384}, "sites": [["La", "2g", 0, 0.5, 0.2554], ["Ir", "1a", 0, 0, 0], ["Ir", "2g", 0, 0.5, 0.6292], ["Ag", "1b", 0.5, 0.5, 0], ["Ga", "1c", 0.5, 0.5, 0.5], ["Ga", "1d", 0, 0, 0.5], ["Ga", "2g", 0, 0.5, 0.8694]], "relaxed_in": "r²SCAN", "starting_structure": "a calculated one from the Alexandria database"}, "values": {"sites": {"La": {"Vzz_1e21_V_per_m2": 5.24, "asymmetry": 0.74, "isotope": "139La", "quadrupole_coupling_size_MHz": 26.1, "highest_NQR_line_MHz": 5.27}, "Ir1": {"Vzz_1e21_V_per_m2": 2.78, "asymmetry": 0.0, "Vzz_axis": "along c", "isotope": "191Ir", "quadrupole_coupling_size_MHz": 54.9, "highest_NQR_line_MHz": 27.5}, "Ir2": {"Vzz_1e21_V_per_m2": -10.4, "asymmetry": 0.05, "Vzz_axis": "along c (towards a neighbouring Ga)", "isotope": "191Ir", "quadrupole_coupling_size_MHz": 206, "highest_NQR_line_MHz": 103}, "Ag": {"Vzz_1e21_V_per_m2": 10.1, "asymmetry": 0.0}, "Ga1": {"Vzz_1e21_V_per_m2": -1.65, "asymmetry": 0.0, "isotope": "69Ga", "quadrupole_coupling_size_MHz": 6.82, "highest_NQR_line_MHz": 3.41}, "Ga2": {"Vzz_1e21_V_per_m2": -2.21, "asymmetry": 0.0, "isotope": "69Ga", "quadrupole_coupling_size_MHz": 9.14, "highest_NQR_line_MHz": 4.57}, "Ga3": {"Vzz_1e21_V_per_m2": 6.0, "asymmetry": 0.6, "isotope": "69Ga", "quadrupole_coupling_size_MHz": 24.8, "highest_NQR_line_MHz": 13.1}}}, "ground_state": {"method": "r²SCAN", "program": "dft", "energy_above_hull_meV_per_atom": 66, "magnetic_order": "none"}, "notes_on_the_results": {"notes": ["By Löwdin's projections in the DFT code, Ir1's d orbitals hold 8.15 electrons, and dxy + dx²−y² − (dxz + dyz)/2 − dz² is −0.11, with z along the axis of Vzz; Ir2's d orbitals hold 8.16 electrons, and dxy + dx²−y² − (dxz + dyz)/2 − dz² is 0.00, with z along the axis of Vzz. These counts move charge from anions to cations, so they compare only between sites with like neighbours, and to about 0.03 electron. A positive imbalance makes Vzz more positive, but uneven p orbitals, which aren't counted, often outweigh it.", "The gradient at Ir1 and Ir2 is less sure than the known error says.", "At La, Ag, Ga1, Ga2 and Ga3, a coarser mesh of k-points may change the gradient by up to a quarter, or by 0.04 × 10²¹ V/m² where it is small."]}, "run_times": {"this_property": ["r²SCAN single point with electric field gradients (10 atoms, 2,000 k-points): 3.1 min on 4 vCPUs (Intel Xeon).", "r²SCAN single point with electric field gradients on a coarser k-mesh as a check (10 atoms, 968 k-points): 41 s on 4 vCPUs (Intel Xeon).", "r²SCAN single point (10 atoms, 432 k-points): 41 s on 4 vCPUs (AMD EPYC).", "Together these used 18 vCPU-minutes."]}}